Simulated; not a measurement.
{"formula": "CaCO3·6H2O", "space_group": "C2/c", "property": "relaxed structure and formation energy", "method": {"name": "r²SCAN+rVV10", "program": "dft", "known_error": "On molecular and organic crystals with hydrogen in our tests, none with a Hubbard U, it put 14 formation energies 0.1 eV per atom below their measured enthalpies, and made volumes 5% too small, on average. Its competing phases and elements may have used any of our builds. Put on one zero, their energies agreed within 0.13 meV per atom in nine of ten, but about one magnetic run in fifty ended in another state."}, "notes": ["The hull is built from a list of measured and predicted phases of these elements, in the same method. Most of those were relaxed by a learned potential and then loosely by DFT, which in a few left the potential's cell as it was.", "The formation energy leaves out zero-point energy, which matters with so much hydrogen.", "The cohesive energy is relative to free atoms, and not to free molecules.", "A label such as H1 counts that element's sites, in the structure's order.", "The formation energy is relative to fcc Ca, H₂ molecules, graphite and O₂ molecules.", "Our list of phases has no other structure of this formula, so none was compared.", "In a crystal of molecules, the gap in r²SCAN+rVV10 was typically 35 to 45% narrower than by G₀W₀ in our tests."], "structure": {"cell": {"a": 8.599, "b": 8.222, "c": 10.83, "beta": 110.64}, "sites": [["Ca", "4e", 0, 0.1496, 0.25], ["H", "8f", 0.0779, 0.1901, 0.0012], ["H", "8f", 0.1567, 0.3394, 0.0945], ["H", "8f", 0.1289, 0.4941, 0.334], ["H", "8f", 0.1257, 0.3974, 0.6498], ["H", "8f", 0.1857, 0.4075, 0.5266], ["H", "8f", 0.2149, 0.1155, 0.6418], ["C", "4e", 0, 0.8064, 0.25], ["O", "4e", 0, 0.6503, 0.25], ["O", "8f", 0.0242, 0.1135, 0.6561], ["O", "8f", 0.1242, 0.2252, 0.094], ["O", "8f", 0.1729, 0.3852, 0.3636], ["O", "8f", 0.2097, 0.4445, 0.618]], "relaxed_in": "r²SCAN+rVV10", "before_relaxation": {"source": "a measured one from the Crystallography Open Database", "space_group": "C2/c", "cell": {"a": 8.878, "b": 8.362, "c": 11.088, "beta": 110.49}, "sites": [["Ca", "4e", 0, 0.1473, 0.25], ["H", "8f", 0.04, 0.183, 0.0125], ["H", "8f", 0.109, 0.335, 0.088], ["H", "8f", 0.11, 0.476, 0.321], ["H", "8f", 0.149, 0.403, 0.663], ["H", "8f", 0.186, 0.383, 0.539], ["H", "8f", 0.238, 0.118, 0.669], ["C", "4e", 0, 0.8066, 0.25], ["O", "4e", 0, 0.6524, 0.25], ["O", "8f", 0.0285, 0.1163, 0.6596], ["O", "8f", 0.1135, 0.2221, 0.0908], ["O", "8f", 0.1721, 0.3855, 0.3589], ["O", "8f", 0.2135, 0.4415, 0.6171]]}}, "values": {"formation_energy_eV_per_atom": -1.38, "energy_above_hull_meV_per_atom": 0, "cohesive_energy_eV_per_atom": 4.14, "band_gap_eV": 5.63, "gap_is_direct": true, "least_direct_gap_eV": 5.63, "density_g_per_cm3": 1.93, "volume_Å3_per_atom": 7.79, "magnetic_order": "none", "dimensions_of_bonding": 0, "is_polar": false, "nearest_neighbours_Å": {"H–O": 0.98, "C–O": 1.28, "Ca–O": 2.38}, "neighbours": {"Ca": "8 O at 2.38 to 2.52 Å", "H1, H3, H5 and H6": "1 O at 0.98 to 0.99 Å, facing 1 O at 1.70 to 1.74 Å (O–H···O 162 to 178°)", "H2 and H4": "1 O at 0.98 Å, facing 1 O at 1.82 to 1.83 Å (O–H···O 163 to 171°)", "C": "3 O (1 at 1.28 and 2 at 1.29 Å)", "O1": "1 C at 1.28 Å", "O2": "1 C at 1.29 Å and 1 Ca at 2.43 Å", "O3, O4 and O5": "2 H at 0.98 to 0.99 Å (105 to 108° apart) and 1 Ca at 2.38 to 2.52 Å"}, "shortest_distances_of_other_pairs_Å": {"Ca–C": 2.82}, "lowest_mixture_of_other_formulas": [{"formula": "H2O", "space_group": "R-3", "share_of_atoms": 0.783, "formation_energy_eV_per_atom": -1.067, "structure_is_from": "the Materials Project"}, {"formula": "CaCO3", "space_group": "Pnma", "share_of_atoms": 0.217, "formation_energy_eV_per_atom": -2.484, "structure_is_from": "the Materials Project"}], "energy_above_that_mixture_meV_per_atom": -4}, "measured": ["Measured at 253 K: a = 8.826 Å, b = 8.313 Å, c = 11.023 Å and β = 110.42° (Tateno and Kyono, Journal of Mineralogical and Petrological Sciences 109, 157, 2014; COD 1545152). The relaxed volume is 5.5% smaller. In the measured cell, the relaxed fractional coordinates put every atom but H within 0.10 Å of its measured place, and every H within 0.28 Å. A measured place of H is often rough, above all where it was found with X-rays, which hardly see H and put it too near the atom that it is bonded to.", "The calculation began from the structure of COD 1544643 (Tateno and Kyono, Journal of Mineralogical and Petrological Sciences 109, 157, 2014).", "Measured: density 1.8 g/cm³ (ikaite).", "Measured: density 1.82 g/cm³ (273 K, directly measured density).", "Measured: volume 8.24 Å³/atom (243 K, diffraction).", "Measured: volume 8.24 Å³/atom (253 K, diffraction).", "Measured: volume 8.38 Å³/atom (263 K, diffraction)."], "notes_on_the_results": {"notes": ["DFT reaches this structure both by itself and after a learned potential has taken the relaxation's first steps. No distortion of lower symmetry was looked for, except any that an order of spins or orbitals brings, so the crystal may be unstable against one.", "Its volume ends 7% smaller than in the measured structure from which it began. The calculation leaves out thermal and zero-point expansion.", "Through its 8 O, Ca shares an edge with 1 C. Through its 3 O, C shares an edge with 1 Ca.", "The strongest bonds, judged by their lengths, form separate CaH₁₂CO₉ groups, and the shortest contact between those is H–O at 1.70 Å. Between atoms other than H it is O–O at 2.68 Å.", "The relaxed crystal is itself among the listed phases, one from the Materials Project, and the Materials Project or the COD lists a sample in its space group.", "No moments survive from a start with parallel spins.", "The band gap is direct, at Γ. The valence bands are as high at the zone-boundary point k = (0, 1, 0), to within 0.01 eV. Here k is in the reciprocal axes of the conventional cell."]}, "run_times": {"relaxation_and_ground_state": ["The learned potential PET-MAD, first guess at the structure, which DFT may not use (46 atoms): 15 s on 4 vCPUs (AMD EPYC).", "r²SCAN+rVV10 single point, 2 runs (46 atoms, 30 k-points, spin-polarised): 9 to 10 s each on 16 vCPUs (AMD EPYC).", "r²SCAN+rVV10 relaxation, 4 runs (46 atoms): from 10 s (24 k-points, 5 steps) to 15 s (30 k-points, 9 steps) on 16 vCPUs (AMD EPYC), summing to 51 s.", "r²SCAN+rVV10 single point with band energies, 2 runs (46 atoms, 30 k-points): 6 s (bands at 10 k-points) and 13 s (bands at 72 k-points) on 16 vCPUs (AMD EPYC).", "Together these used 25 vCPU-minutes."]}}